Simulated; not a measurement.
{"formula": "Hf5Si3N", "space_group": "P6_3/mcm", "property": "surface energy and work function", "of": {"face": "(0 0 0 1)", "termination": "half a plane of Hf2N, with Hf3Si3 at 1.38 Å beneath it as cut"}, "method": {"name": "r²SCAN on a slab", "program": "dft", "known_error": "In our r²SCAN tests, work functions were 0.2 eV too low on average and up to 0.7 (37 faces of 16 crystals), and five elements' mean surface energies within 21% of measurement; compounds' are untested."}, "notes": ["The surface stress is rough: in our test on one face of a metal, it went from 0.8 to 1.9 N/m with the mesh and the thickness.", "The cut leaves half of one plane on each side, and a face that ends in a whole plane can have very different values.", "The cut breaks 26.6 Hf–Hf (2.76 to 3.35 Å), 22.8 Hf–Si (2.74 to 3.06 Å) and 5.7 Hf–N (2.30 Å) bonds per nm², for the two new faces together.", "The slab is bare and stoichiometric. A learned potential (PET-OMat) chose its cut and starting positions, from which r²SCAN relaxed it. A reconstruction may have been missed, and no other thickness was tried.", "The values leave out spin–orbit coupling."], "values": {"surface_energy_J_per_m2": 2.21, "work_function_eV": 3.38, "tensile_surface_stress_averaged_over_directions_N_per_m": 1.1, "outer_atoms_move_out_from_slab_middle_A": {"Hf": 0.0, "N": -0.37}}, "structure": {"cell": {"a": 7.799, "c": 5.526}, "sites": [["Hf", "4d", "1/3", "2/3", 0], ["Hf", "6g", 0.2352, 0, 0.25], ["Si", "6g", 0.5948, 0, 0.25], ["N", "2b", 0, 0, 0]], "relaxed_in": "r²SCAN", "starting_structure": "a calculated one from the Materials Project", "slab": {"atoms": 72, "thickness_A": 11.1, "surface_cell": {"a": 7.8, "b": 13.51, "gamma": 90.0}}}, "ground_state": {"method": "r²SCAN", "program": "dft", "energy_above_hull_meV_per_atom": 0, "magnetic_order": "none"}, "notes_on_the_results": {"notes": ["Another cut of this face gives 2.23 J/m², as the mean of its two sides.", "Another cut of this face gives 2.25 J/m², as the mean of its two sides."]}, "run_times": {"this_property": ["The learned potential PET-OMat, first guess at the structure, which DFT may not use (18 atoms): 9 s on 4 vCPUs (AMD EPYC).", "The learned potential PET-OMat, screening and relaxations of candidate slabs, 3 runs (at most 112 atoms): from 2.2 min (1 face) to 4.4 min (12 faces) on 16 vCPUs (AMD EPYC), summing to 8.8 min.", "r²SCAN relaxation in a fixed cell (90 atoms, 12 k-points, cell with vacuum, 9 steps): 12 s on one H100 GPU.", "r²SCAN relaxation in a fixed cell, 4 runs (cell with vacuum): from 30 s (36 atoms, 25 k-points, 6 steps) to 2.7 min (72 atoms, 15 k-points, 7 steps) on 16 vCPUs (AMD EPYC), summing to 4.4 min.", "r²SCAN single point, 4 runs: from 39 s (36 atoms, 49 k-points, cell with vacuum) to 3.6 min (72 atoms, 28 k-points, cell with vacuum) on 16 vCPUs, summing to 7.4 min.", "r²SCAN single point (18 atoms, 696 k-points): 8 s on one H100 GPU.", "r²SCAN single point, 4 runs: from 38 s (18 atoms, 588 k-points) to 2.7 min (36 atoms, 70 k-points, cell with vacuum) on 4 vCPUs, summing to 7.8 min.", "Together these used 6.0 vCPU-hours and 20 s of an H100.", "These runs were for 5 cuts of its faces together."]}}